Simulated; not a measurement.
{"series": "Ag adatoms on Ge(100), with different endings", "what_changes": "the surface's ending", "about": "These values are gathered from the members' own records, and the series may have further members that aren't given here. A pair of members is compared in the methods that have both. The methods disagree on it if two put it in opposite orders, each by more than any stated margin, and it's otherwise too close to tell if one is within that margin. Signs are counted likewise. A percentage is null where the mean size is within the margin. Agreement between methods doesn't show that they're right.", "quantities": [{"quantity": "barrier for hopping, in the easiest direction, in eV"}, {"quantity": "barrier for hopping, in any other direction, in eV"}, {"quantity": "adsorption energy, in eV", "methods_and_checks": ["Plane-wave PAW in the DFT code. Sites and paths were searched on a learned potential that was corrected to each member's first method, and were converged in every semilocal one, while any hybrid's values are single points. An adsorption energy is from the clean slab and the free atom, and is negative where the atom binds. Against 26 measured adsorption energies of metal atoms, nearly all on metals, r²SCAN+rVV10's median error is 26% (0.53 eV; always guessing the measured median gives 15%), and it binds too strongly in 21. That misses our mark of 10%."], "members": [{"member": "Ge(100)-(2×1), with one H on each dimer atom", "note": "Its own record lists a doubt, and the adatom is only metastable on the surface. The search's lowest site opens no bond of the surface's caps. A separate start, with the atom inside one of the surface's bonds to H, ended with one Ge–H bond open, 0.53 eV higher in r²SCAN+rVV10. That is only a local minimum, and other such structures, which can be far lower, weren't sought.", "r²SCAN+rVV10": -1.207, "rev-vdW-DF2": -1.086, "PBEsol": -1.45, "HSE06+D3(BJ)": -1.033}, {"member": "bare Ge(100), with buckled dimers (p(2×2))", "note": "Its own record lists a doubt.", "r²SCAN+rVV10": -2.312, "rev-vdW-DF2": -2.121, "PBEsol": -2.326, "HSE06+D3(BJ)": -2.078}], "agreement": {"margin": 0.02, "all methods": {"on_each_member's_sign": {"agree": 2, "disagree": 0}, "on_each_pair's_order": {"agree": 1, "disagree": 0}}, "rev-vdW-DF2 against r²SCAN+rVV10": {"on_each_member's_sign": {"agree": 2, "disagree": 0}, "on_each_pair's_order": {"agree": 1, "disagree": 0}, "mean_difference": 0.156, "mean_absolute_difference_as_percent_of_the_mean_size": 8.9, "mean_absolute_difference_in_changes_between_members_as_percent_of_their_mean_size": 6.3}, "PBEsol against r²SCAN+rVV10": {"on_each_member's_sign": {"agree": 2, "disagree": 0}, "on_each_pair's_order": {"agree": 1, "disagree": 0}, "mean_difference": -0.129, "mean_absolute_difference_as_percent_of_the_mean_size": 7.3, "mean_absolute_difference_in_changes_between_members_as_percent_of_their_mean_size": 20.7}, "HSE06+D3(BJ) against r²SCAN+rVV10": {"on_each_member's_sign": {"agree": 2, "disagree": 0}, "on_each_pair's_order": {"agree": 1, "disagree": 0}, "mean_difference": 0.204, "mean_absolute_difference_as_percent_of_the_mean_size": 11.6, "mean_absolute_difference_in_changes_between_members_as_percent_of_their_mean_size": 5.4}}}]}